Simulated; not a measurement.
{"formula": "Ag2Ga2TeS3", "space_group": "C2", "property": "Seebeck coefficient against doping and temperature", "of": {"carriers": "holes"}, "method": {"name": "Boltzmann equation at a constant relaxation time, on r²SCAN's bands with spin–orbit coupling", "program": "The DFT code and BoltzTraP2 26.3.1"}, "notes": ["BoltzTraP2 interpolated the bands from 404 k-points that symmetry leaves distinct, and misses further points near the edges by about 1 meV.", "Each mass is that of one parabolic band with as many holes and the same conductivity or Seebeck coefficient.", "The values without an axis are for grains of all orientations side by side. In so low a symmetry the axes are the conductivity's principal ones, which are found anew at each doping and temperature.", "While one sign of carrier conducts, the coefficient depends on how the relaxation time changes with energy, and not on its length. The second set of values has scattering in proportion to the density of states, which in doped crystals missed measurements by more, nearly always falling short, and sometimes had the wrong sign.", "Doping only moves the Fermi level in the static crystal's bands, which is crude at 10²¹ per cm³. Phonon drag and polarons are left out, and whether the crystal can be so doped or so heated isn't calculated.", "The remaining notes are on the crystal's structure and ground state.", "r²SCAN puts Cu's and Ag's filled d levels too high, so such a compound's gap is typically 0.6 to 1.1 eV too narrow, and can close."], "caution": "Some of these results are doubtful; see the notes after them.", "values": {"net_doping_per_cm3": [1e+18, 1e+19, 1e+20, 1e+21], "seebeck_coefficient_microvolt_per_K": {"300 K": [508, 320, 183, 102], "600 K": [703, 506, 317, 156], "900 K": [765, 575, 378, 192]}, "seebeck_coefficient_with_scattering_by_density_of_states_microvolt_per_K": {"300 K": [382, 192, 41, -24], "600 K": [550, 352, 164, 25], "900 K": [433, 444, 252, 85]}, "seebeck_coefficient_by_axis_microvolt_per_K": {"best conducting": {"300 K": [491, 302, 163, 78], "600 K": [674, 477, 289, 131], "900 K": [744, 551, 356, 173]}, "second": {"300 K": [533, 343, 195, 100], "600 K": [713, 515, 324, 158], "900 K": [774, 584, 387, 201]}, "third": {"300 K": [537, 351, 232, 147], "600 K": [756, 558, 367, 190], "900 K": [792, 603, 405, 210]}}, "conductivity_over_relaxation_time_1e18_per_ohm_m_s": {"300 K": [0.036, 0.34, 2.7, 16], "600 K": [0.016, 0.16, 1.5, 11], "900 K": [0.01, 0.1, 1.0, 8.5]}, "conductivity_over_relaxation_time_by_axis_1e18_per_ohm_m_s": {"best conducting": {"300 K": [0.065, 0.62, 4.6, 22], "600 K": [0.024, 0.24, 2.2, 14], "900 K": [0.014, 0.14, 1.3, 10]}, "second": {"300 K": [0.026, 0.26, 2.3, 14], "600 K": [0.014, 0.14, 1.3, 10], "900 K": [0.0092, 0.091, 0.89, 7.7]}, "third": {"300 K": [0.016, 0.15, 1.3, 12], "600 K": [0.011, 0.11, 1.1, 9.5], "900 K": [0.0083, 0.083, 0.82, 7.6]}}, "undoped_seebeck_coefficient_microvolt_per_K": {"900 K": -630}, "undoped_seebeck_coefficient_with_scattering_by_density_of_states_microvolt_per_K": {"900 K": -692}, "undoped_seebeck_coefficient_by_axis_microvolt_per_K": {"best conducting": {"900 K": -607}, "second": {"900 K": -642}, "third": {"900 K": -643}}, "undoped_conductivity_over_relaxation_time_1e18_per_ohm_m_s": {"900 K": 0.0026}, "undoped_conductivity_over_relaxation_time_by_axis_1e18_per_ohm_m_s": {"best conducting": {"900 K": 0.0028}, "second": {"900 K": 0.0025}, "third": {"900 K": 0.0024}}, "undoped_carriers_of_each_sign_per_cm3": {"900 K": 1.7e+16}, "fermi_level_below_the_valence_band_top_eV": {"300 K": [-0.08, -0.02, 0.06, 0.15], "600 K": [-0.27, -0.15, -0.03, 0.11], "900 K": [-0.49, -0.32, -0.14, 0.06]}, "conductivity_mass_in_electron_masses": {"300 K": [0.79, 0.82, 1.0, 1.8], "600 K": [1.7, 1.7, 1.9, 2.5], "900 K": [2.7, 2.7, 2.8, 3.3]}, "seebeck_mass_in_electron_masses": {"300 K": [1.1, 1.2, 1.8, 3.7], "600 K": [2.5, 2.6, 2.7, 3.2], "900 K": [2.9, 2.9, 2.9, 3.0]}, "highest_power_factor_over_relaxation_time_1e10_W_per_m_K2_s": {"300 K": 17, "600 K": 28, "900 K": 31}, "doping_at_that_power_factor_per_cm3": {"300 K": 9e+20, "600 K": 9e+20, "900 K": 1e+21}, "seebeck_coefficient_at_that_power_factor_microvolt_per_K": {"300 K": 108, "600 K": 166, "900 K": 192}, "gap_of_these_bands_eV": 1.3}, "structure": {"cell": {"a": 12.124, "b": 5.797, "c": 6.044, "beta": 117.53}, "sites": [["Ag", "4c", 0.143, 0, 0.8735], ["Ga", "4c", 0.1292, 0.4557, 0.3928], ["Te", "2a", 0, 0.703, 0], ["S", "2b", 0, 0.2462, 0.5], ["S", "4c", 0.2492, 0.7123, 0.7033]], "relaxed_in": "r²SCAN", "starting_structure": "a calculated one, made by putting other elements into a structure from the Materials Project or the Crystallography Open Database and relaxing it with the learned potential PET-OMat"}, "ground_state": {"method": "r²SCAN", "program": "dft", "energy_above_hull_meV_per_atom": 25, "magnetic_order": "none"}, "notes_on_the_results": {"notes": ["The bands have a gap of 1.30 eV, against a gap of 1.33 eV without spin–orbit coupling.", "Within 0.3 eV of their top, the valence bands have maxima at Γ (one valley), at a point near k = (0.58, 0, 0.35) (2 valleys, with one spin, 0.12 eV lower), at Γ (one valley, 0.17 eV lower), at a point near k = (0.5, 0, 0.32) (2 valleys, with one spin, 0.19 eV lower) and further off at other points. Here k is in the reciprocal axes of the conventional cell. Valleys with a barrier of under 15 meV between them count as one. Where the coupling parts the spins, a valley that is named for a point may lie beside it.", "At 900 K and light doping, the undoped crystal's own electrons and holes shrink the second set's values, which then hang on the gap.", "The undoped values hang on the gap, and the coefficient above all on the assumption that electrons and holes have the same relaxation time. At 900 K they hold only for a perfect crystal, since a real one's defects can outnumber so few carriers. At 300 and 600 K the gap is too wide for the sums to give them.", "The highest power factor is sought among the dopings of 10¹⁷ to 10²¹ per cm³ that give the coefficient the carriers' own sign, and leave the Fermi level within 0.5 eV of the gap. At 900 K it is still rising at one of those limits."], "on_the_method": {"known_error": "In our only tests with gaps over 1 eV in r²SCAN, on three oxides and TiCoSb, whose gaps reach 2.2 eV, it fell short of all 14 measured coefficients, typically by a third."}}, "run_times": {"this_property": ["r²SCAN+SOC single point with band energies, 4 runs (8 atoms, 60 k-points): from 22 s (bands at 40 k-points) to 75 s (bands at 161 k-points) on 16 vCPUs (AMD EPYC), summing to 2.9 min.", "BoltzTraP2, band interpolation and Boltzmann transport (8 atoms, 10 bands, 404 irreducible k-points): 20 s on 4 vCPUs (AMD EPYC).", "BoltzTraP2, band interpolation and search for valleys (8 atoms, 10 bands, 404 irreducible k-points): 16 s on 4 vCPUs (AMD EPYC).", "Together these used 49 vCPU-minutes."]}}